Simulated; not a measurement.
{"formula": "Ca2LaYTe4", "space_group": "P2/m", "property": "orbital make-up of the electronic states", "method": {"name": "r²SCAN+rVV10, with Löwdin's projections of the states", "program": "our DFT code", "known_error": "In our tests on 61 crystals, our DFT code and VASP agreed within 0.05 eV on a centre and 1 point on a share nine times in ten, but another choice of orbitals often changes a share by 10 to 60% of itself, and typically moves a centre by 0.1 eV, or by 0.3 for an early metal's d and 0.7 for a metal's p."}, "notes": ["Our DFT code projects the states on free atoms' orbitals, made orthogonal by Löwdin's method, and our own script averages over energy, so counts and shares are approximate.", "A shell's centre is the mean energy of the middle 80% of its filled states, over all its element's atoms, and its marks are the means around their 10% and 90% points. Its count includes its share of the bonds, so a formally empty shell has one too.", "Energies are from the Fermi level, and states are counted down to −12 eV, or −17 for La 5d, Y 4d, Te 5s and Te 5p. A shell may have gaps between its marks, so its centre is a mean and needn't be a level. Weight in a distant band can pull a mark far out, and the centre too.", "Densities of states are of both spins, and are converged to about 5%, except beside narrow peaks and in dips. Those at the Fermi level are averaged over about 0.1 eV, so beside a steep edge they take in its tail.", "The rest of the states lies in shells that aren't named, such as most elements' outer s, or in no orbital, as between the atoms. Most metals' empty p shells aren't projected on, so their neighbours' counts and shares take in part of that weight.", "The empty d shell of Ca is projected on for the shares, and not for the counts.", "The d shells of Ca, La and Y are wide enough to take in part of the neighbours' states, so their weight in the filled states and at the Fermi level can be too high.", "The f shell of La is empty in the free atom, so its count is mixed in from other states, and its weight in the filled states and at the Fermi level depends much on the projection.", "These states are calculated without spin–orbit coupling, which would split Te 5p."], "values": {"filled_shells": {"La 5d": {"electrons_per_atom": 2.3, "centre_eV": null, "lower_mark_eV": null, "upper_mark_eV": -0.2}, "La 4f": {"electrons_per_atom": 0.2, "centre_eV": -2.5, "lower_mark_eV": -4.3, "upper_mark_eV": -0.1}, "Y 4d": {"electrons_per_atom": 2.1, "centre_eV": null, "lower_mark_eV": null, "upper_mark_eV": -0.2}, "Te 5s": {"electrons_per_atom": 1.7, "centre_eV": -12.43, "lower_mark_eV": -12.7, "upper_mark_eV": -12.2}, "Te 5p": {"electrons_per_atom": 4.9, "centre_eV": -4.07, "lower_mark_eV": -5.2, "upper_mark_eV": -3.2}}, "states_at_the_fermi_level_per_eV_per_atom": 0.46, "mean_states_per_eV_per_atom_in_ranges_from_the_fermi_level": {"−1.5 to 0 eV": 0.17, "−0.3 to 0 eV": 0.41, "0 to 0.3 eV": 0.45, "0 to 1.5 eV": 1.45}, "shares_at_the_fermi_level_percent": {"Y 4d": 34, "La 5d": 31, "Ca 3d": 16, "Te 5p": 7, "La 4f": 5, "the rest": 7}, "states_at_the_fermi_level_per_eV_per_atom_of_its_element": {"Ca 3d": 0.29, "La 5d": 1.13, "La 4f": 0.18, "Y 4d": 1.23, "Te 5s": 0.004, "Te 5p": 0.068}}, "structure": {"cell": {"a": 7.691, "b": 4.427, "c": 7.808, "beta": 109.05}, "sites": [["Ca", "1a", 0, 0, 0], ["Ca", "1e", 0.5, 0.5, 0], ["La", "1f", 0, 0.5, 0.5], ["Y", "1g", 0.5, 0, 0.5], ["Te", "2m", 0.2606, 0, 0.7565], ["Te", "2n", 0.2579, 0.5, 0.2496]], "relaxed_in": "r²SCAN+rVV10", "starting_structure": "a calculated one from the Alexandria database"}, "ground_state": {"method": "r²SCAN+rVV10", "program": "our DFT code", "energy_above_hull_meV_per_atom": 43, "magnetic_order": "none"}, "notes_on_the_results": {"notes": ["Part of La 5d lies far down, among the s bands, which pull its lower mark down to −9.2 eV, and can pull its centre too, which comes out at −3.30 eV, so neither is given as a value.", "Part of Y 4d lies far down, among the s bands, which pull its lower mark down to −9.0 eV, and can pull its centre too, which comes out at −3.21 eV, so neither is given as a value.", "Within 1.5 eV of the Fermi level the density of states, per eV and atom and averaged over about 0.1 eV, is highest (4.13) at +1.35 eV. Unaveraged, it is under 0.002, as in a gap or a very light band, from about −2.36 to −1.11 eV."]}, "run_times": {"this_property": ["Our DFT code, r²SCAN+rVV10 single point with density of states, 2 runs (8 atoms, 200 k-points, 1,215-point k-mesh for the density of states): 38 to 83 s each on 16 vCPUs.", "Of these, the runs added for the analysis of the shells (methods run: r²SCAN+rVV10) used 10 vCPU-minutes.", "Of these, the runs added for the analysis of the Fermi level (methods run: r²SCAN+rVV10) used 22 vCPU-minutes.", "A calculation may also rest on runs that weren't added for it."]}}